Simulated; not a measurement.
{"formula": "CuGa3As2Te2", "space_group": "P-4m2", "property": "relaxed structure and formation energy", "method": {"name": "r²SCAN+rVV10", "program": "dft", "known_error": "On compounds with a large volume per atom in our tests, it missed measured formation enthalpies by 0.06 eV per atom and volumes by 1.7% on average. Its competing phases and elements may have used any of our builds. Put on one zero, their energies agreed within 0.13 meV per atom in nine of ten, but about one magnetic run in fifty ended in another state."}, "notes": ["A learned potential took the relaxation's first steps, and DFT finished it. No distortion of lower symmetry was looked for, except any that an order of spins or orbitals brings, so the crystal may be unstable against one.", "The values with spin–orbit coupling rest on a further run, with no atom moved. All the others leave it out.", "The hull is built from a list of measured and predicted phases of these elements, in the same method. Most of those were relaxed by a learned potential and then loosely by DFT, which in a few left the potential's cell as it was.", "In our tests the cohesive energies of 22 transition metals missed by 0.4 eV per atom on average, and a compound carries its elements' errors in proportion.", "A label such as Ga1 counts that element's sites, in the structure's order.", "Our list of phases has no other structure of this formula, so none was compared.", "r²SCAN+rVV10 puts Cu's and Ag's filled d levels too high, so such a compound's gap is typically 0.6 to 1.1 eV too narrow, and can close.", "With spin–orbit coupling a gap in r²SCAN+rVV10 is usually too narrow, so it needn't be nearer the real one than the gap without."], "caution": "Some of these results are doubtful; see the notes after them.", "values": {"formation_energy_eV_per_atom": -0.364, "energy_above_hull_meV_per_atom": 16, "cohesive_energy_eV_per_atom": 3.41, "band_gap_eV": 0.4, "gap_is_direct": true, "least_direct_gap_eV": 0.4, "density_g_per_cm3": 5.71, "volume_Å3_per_atom": 24.63, "magnetic_order": "none", "formation_energy_with_spin_orbit_eV_per_atom": -0.36, "band_gap_with_spin_orbit_eV": 0.28, "least_direct_gap_with_spin_orbit_eV": 0.28, "dimensions_of_bonding": 3, "is_polar": false, "nearest_neighbours_Å": {"Ga–As": 2.47, "Cu–Te": 2.53}, "neighbours": {"Cu": "4 Te at 2.53 Å [CuTe₄ tetrahedron]", "Ga1": "4 As at 2.47 Å [GaAs₄ tetrahedron]", "Ga2": "2 As at 2.47 Å and 2 Te at 2.62 Å [GaAs₂Te₂ tetrahedron, angles 103 to 112°]", "As": "4 Ga at 2.47 Å", "Te": "2 Cu at 2.53 Å and 2 Ga at 2.62 Å"}, "shortest_distances_of_other_pairs_Å": {"Ga–Ga": 4.0}, "lowest_mixture_of_other_formulas": [{"formula": "GaAs", "space_group": "F-43m", "share_of_atoms": 0.5, "formation_energy_eV_per_atom": -0.441, "structure_is_from": "the Materials Project"}, {"formula": "CuGaTe2", "space_group": "I-42d", "share_of_atoms": 0.5, "formation_energy_eV_per_atom": -0.32, "structure_is_from": "the Materials Project"}], "energy_above_that_mixture_meV_per_atom": 16}, "structure": {"cell": {"a": 4.098, "c": 11.733}, "sites": [["Cu", "1a", 0, 0, 0], ["Ga", "1d", 0, 0, 0.5], ["Ga", "2f", 0.5, 0.5, 0.2653], ["As", "2g", 0, 0.5, 0.3822], ["Te", "2g", 0, 0.5, 0.8742]], "relaxed_in": "r²SCAN+rVV10", "before_relaxation": {"source": "a calculated one, made by putting other elements into a structure from the Materials Project or the Crystallography Open Database and relaxing it with the learned potential PET-OMat", "space_group": "P-4m2", "cell": {"a": 4.176, "c": 11.914}, "sites": [["Cu", "1a", 0, 0, 0], ["Ga", "1d", 0, 0, 0.5], ["Ga", "2f", 0.5, 0.5, 0.2641], ["As", "2g", 0, 0.5, 0.3812], ["Te", "2g", 0, 0.5, 0.8753]]}}, "notes_on_the_results": {"notes": ["With a gap as narrow as this crystal's, r²SCAN+rVV10 can put the wrong valley lowest, as it does in Ge.", "Through its 4 Te, Cu shares corners with 4 Cu (Cu–Te–Cu 108°) and 8 Ga. Through its 4 As, Ga1 shares corners with 12 Ga (Ga–As–Ga 108 to 112°). Through its 2 As and 2 Te, Ga2 shares corners with 4 Cu and 8 Ga (Ga–As/Te–Ga 103 to 112°).", "The formation energy is relative to fcc Cu, α-Ga, grey As and trigonal Te.", "No moments survive from a start with parallel spins.", "The band gap is direct, at Γ.", "Spin–orbit coupling changes the gap by at most a third, and on average narrows the direct gaps by under a third of the least one, so the bands are taken not to be inverted by it."]}, "run_times": {"relaxation_and_ground_state": ["The learned potential PET-MAD, first guess at the structure, which DFT may not use (8 atoms): 9 s on 4 vCPUs (Intel Xeon).", "r²SCAN+rVV10 single point, 4 runs (8 atoms): from 10 s (256 k-points) to 17 s (196 k-points) on 4 vCPUs, summing to 50 s.", "r²SCAN+rVV10 relaxation (8 atoms, 100 k-points, 6 steps): 14 s on 4 vCPUs (Intel Xeon 6975P-C).", "r²SCAN+rVV10 single point with band energies (8 atoms, 128 k-points, bands at 85 k-points): 9 s on 16 vCPUs (AMD EPYC).", "r²SCAN+rVV10 single point with band energies (8 atoms, 128 k-points, bands at 10 k-points): 8 s on 4 vCPUs (AMD EPYC 9R45).", "r²SCAN+rVV10+SOC single point with band energies (8 atoms, 72 k-points, bands at 10 k-points): 31 s on 4 vCPUs (AMD EPYC 9R45).", "r²SCAN+rVV10+SOC single point with band energies (8 atoms, 72 k-points, with a search for the band edges over many further k-points): 4 s on one H100 GPU.", "Together these used 9.9 vCPU-minutes and 4 s of an H100."]}}